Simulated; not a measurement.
{"formula": "Ba2Ca3Pd2", "space_group": "C2/m", "property": "relaxed structure and formation energy", "method": {"name": "r²SCAN", "program": "dft", "known_error": "On alloys and other crystals with few anions or none in our tests, it missed measured formation enthalpies by 0.05 eV per atom and volumes by 1.5% on average. Its competing phases and elements may have used any of our builds. Put on one zero, their energies agreed within 0.13 meV per atom in nine of ten, but about one magnetic run in fifty ended in another state."}, "notes": ["A learned potential took the relaxation's first steps, and DFT finished it. No distortion of lower symmetry was looked for, except any that an order of spins or orbitals brings, so the crystal may be unstable against one.", "In our tests the cohesive energies of 22 transition metals missed by 0.4 eV per atom on average, and a compound carries its elements' errors in proportion.", "The states at the Fermi level are averaged over about 0.1 eV.", "A label such as Ca1 counts that element's sites, in the structure's order.", "The formation energy is relative to bcc Ba, fcc Ca and fcc Pd (ferromagnetic in r²SCAN, unlike the real metal; the moments lower that metal by about 10 meV per Pd atom)."], "structure": {"cell": {"a": 13.372, "b": 4.241, "c": 9.782, "beta": 117.14}, "sites": [["Ba", "4i", 0.3349, 0, 0.2094], ["Ca", "2a", 0, 0, 0], ["Ca", "4i", 0.1292, 0, 0.423], ["Pd", "4i", 0.3356, 0, 0.7599]], "relaxed_in": "r²SCAN", "before_relaxation": {"source": "a calculated one from the Alexandria database", "space_group": "C2/m", "cell": {"a": 13.09, "b": 4.352, "c": 9.533, "beta": 115.76}, "sites": [["Ba", "4i", 0.3417, 0, 0.2059], ["Ca", "2a", 0, 0, 0], ["Ca", "4i", 0.1309, 0, 0.428], ["Pd", "4i", 0.3402, 0, 0.7657]]}}, "values": {"formation_energy_eV_per_atom": -0.406, "cohesive_energy_eV_per_atom": 3.05, "band_gap_eV": 0.0, "states_at_fermi_level_per_eV_per_atom": 0.53, "unenhanced_sommerfeld_coefficient_mJ_per_K2_per_mol_of_atoms": 1.24, "density_g_per_cm3": 4.09, "volume_Å3_per_atom": 35.27, "magnetic_order": "antiferromagnetic", "kind_of_order_is_decided_in_this_method": true, "net_moment_μB_per_formula_unit": 0.0, "dimensions_of_bonding": 3, "is_polar": false, "nearest_neighbours_Å": {"Ca–Pd": 2.95, "Ba–Pd": 3.23}, "neighbours": {"Ba": "2 Pd at 3.23 Å (82° apart) and 8 Ca at 3.99 to 4.21 Å", "Ca1": "4 Pd at 3.18 Å, 2 Ca at 3.69 Å and 2 Ba at 3.99 Å", "Ca2": "3 Pd (2 at 2.95 and 1 at 3.19 Å), 3 Ca (2 at 3.57 and 1 at 3.69 Å) and 5 Ba (2 at 4.01, 2 at 4.10 and 1 at 4.14 Å)", "Pd": "5 Ca (2 at 2.95, 2 at 3.18 and 1 at 3.19 Å) and 2 Ba at 3.23 Å"}, "energy_above_hull_meV_per_atom": null}, "notes_on_the_results": {"notes": ["The energy above the hull has no value, since the competing phases weren't searched for spins that no one atom holds, which could lower them too. Nor were the elements, so the formation energy may be too low.", "The spin density's absolute value adds up to 0.91 μB per formula unit, and the moments within atomic spheres, without their signs, to 0.09. Before it's relaxed, this state lies 2.3 meV per atom below the one without spin, and 2.1 on a finer k-mesh. Another pattern of the spins is too close in energy to rank, so the pattern is in doubt, and with it the bands near the Fermi level. DFT often gives a metal weak moments that the real one lacks, so this one's may not be real."]}, "run_times": {"relaxation_and_ground_state": ["The learned potential PET-MAD, first guess at the structure, which DFT may not use (7 atoms): 14 s on 4 vCPUs (Intel Xeon).", "r²SCAN single point, 3 runs (7 atoms): from 15 s (144 k-points, light settings) to 30 s (144 k-points, spin-polarised, light settings) on 4 vCPUs, summing to 61 s.", "r²SCAN relaxation, 3 runs (7 atoms): from 8 s (144 k-points, 3 steps) to 17 s (400 k-points, 5 steps) on 16 vCPUs (AMD EPYC), summing to 35 s.", "r²SCAN single point, 27 runs: from 16 s (7 atoms, 80 k-points, light settings) to 4.8 min (14 atoms, 240 k-points, spin-polarised) on 4 vCPUs (Intel Xeon), summing to 45 min.", "r²SCAN single point, 2 runs (14 atoms, spin-polarised): 1.8 min (486 k-points) and 3.5 min (480 k-points) on 16 vCPUs (Intel Xeon).", "r²SCAN relaxation (14 atoms, 240 k-points, spin-polarised, 5 steps): 5.4 min on 16 vCPUs (Intel Xeon).", "r²SCAN single point with band energies (14 atoms, 240 k-points, bands at 162 k-points, spin-polarised): 3.1 min on 16 vCPUs (Intel Xeon).", "Together these used 6.9 vCPU-hours."]}}